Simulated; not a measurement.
{"formula": "Sc4In5Al2", "space_group": "P2/m", "property": "magnetic ground state among collinear orders", "method": {"name": "r²SCAN", "program": "dft", "known_error": "On metals with no moment on V to Ni or in an f shell in our tests, it told rightly whether a magnet has a net moment or is an antiferromagnet in 4 of 7, gave moments to 7 of 18 that have no magnetic order, and made weak magnets' moments several times too large. Its competing phases and elements may have used any of our builds. Put on one zero, their energies agreed within 0.13 meV per atom in nine of ten, but about one magnetic run in fifty ended in another state."}, "notes": ["The moments are spins alone, and a site's is that within a sphere whose radius is about 0.4 of its atom's shortest bond.", "A label such as Sc2 counts that element's sites, in the structure's order."], "caution": "Some of these results are doubtful; see the notes after them.", "values": {"magnetic_order": "antiferromagnetic", "kind_of_order_is_decided_in_this_method": true, "net_moment_μB_per_formula_unit": 0.0, "site_moments_μB": {"Sc2": [0.24, -0.24]}, "list_of_orders": [{"order": "the ground state's order (spins opposed in none of the Sc2–Sc2 pairs at 3.62 Å, all at 5.34 Å and all at 7.61 Å)", "energy_meV_per_magnetic_atom": -7.4}, {"order": "spins opposed in none of the Sc2–Sc2 pairs at 3.62 Å, all at 5.34 Å and none at 7.61 Å", "energy_meV_per_magnetic_atom": -4.0}, {"order": "spins opposed in all of the Sc2–Sc2 pairs at 3.62 Å, none at 5.34 Å and none at 7.61 Å", "energy_meV_per_magnetic_atom": -2.5}, {"order": "spins opposed in all of the Sc2–Sc2 pairs at 3.62 Å, none at 5.34 Å and all at 7.61 Å", "energy_meV_per_magnetic_atom": -1.1}, {"order": "parallel spins", "energy_meV_per_magnetic_atom": 0}]}, "structure": {"cell": {"a": 7.572, "b": 3.233, "c": 9.711, "beta": 94.71}, "sites": [["Sc", "2m", 0.2373, 0, 0.5578], ["Sc", "2m", 0.3301, 0, 0.1205], ["In", "1b", 0, 0.5, 0], ["In", "2n", 0.0624, 0.5, 0.3095], ["In", "2n", 0.3208, 0.5, 0.8372], ["Al", "2n", 0.4372, 0.5, 0.3706]], "relaxed_in": "r²SCAN", "starting_structure": "a calculated one from the Alexandria database"}, "ground_state": {"method": "r²SCAN", "program": "dft", "energy_above_hull_meV_per_atom": 21}, "notes_on_the_results": {"notes": ["By their coarse meshes of k-points, the list's energies can be several meV off.", "Spins are parallel out to 4.85 Å, and opposed in all of the Sc2–Sc2 pairs at 5.34 Å and in all at 6.25 Å. The spins form alternating (101) layers, 5.7 Å apart. DFT often gives a metal weak moments that the real one lacks, so this one's may not be real.", "This is the lowest state found from 17 collinear starts. The list's distances and energies, per magnetic atom, are from rougher runs with fewer k-points, on the structure relaxed from parallel spins. With the full k-points, and relaxed only where that promised a gain, this state lies 4.1 meV per magnetic atom below parallel spins. Relaxing this order promised next to no gain, so its structure is the one to which the parallel start relaxed. The list leaves out further states, from +0.3 up. The atoms that count as magnetic here are half of the Sc."]}}